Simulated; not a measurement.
{"material": "amorphous Sb₃₀Se₇₀", "nominal_atomic_percent": {"Sb": 30.0, "Se": 70.0}, "how_its_cells_were_made": "A learned potential (a NEP) made 4 melts of about 100 atoms. Molecular dynamics on the forces of r²SCAN+rVV10, by our DFT code at Γ and a low cutoff, cooled them from 1200 to 300 K at 14 K/ps, under 0.3 GPa. The same functional and build, without spin, then relaxed each glass's atoms and volume at 0 K. The load was chosen to bring six trial glasses near their measured densities when a learned potential cooled them. So fast a quench leaves more disorder than a real glass has, and keeps some of its melt's bonds. The composition may really crystallise or unmix.", "cells": 4, "density": {"method": "The volume that r²SCAN+rVV10 gave in our DFT code, after its own quench.", "known_error": "It wasn't checked against measurements of glasses with Sb or Te.", "g_per_cm3": 4.87}, "thermal_conductivity": {"method": "Calculated by the harmonic theory of Allen and Feldman, in r²SCAN+rVV10 without spin, by our plane-wave PAW DFT code. That relaxed each cell's atoms again at its volume, to 0.003 eV/Å, and found its force constants by perturbation theory, at 300 eV and Γ. They were interpolated to 4×4×4 wavevectors, with the long-ranged forces of the Born charges. A mode's diffusivity sums its couplings to the others by the heat flux, and we gave that sum's delta function a Gaussian's standard deviation of 0.32 to 0.33 meV, which is four spacings of the lower half of the modes. The modes have Bose–Einstein statistics, and the structure is frozen at every temperature. Anharmonicity, the long free paths of sound waves, any electrons' heat and a film's interfaces are left out.", "known_error": "It usually reads low, and it failed its check on changes. For about 35 chalcogenide glasses and films at room temperature, it gave a median of about 0.75 of the measured value, and 0.6 to 1.15 for eight in ten. Most bulk selenides read about 0.7, as did Ge₂Sb₂Te₅, the best-measured film, while one laboratory's films and two Te-rich glasses mostly read high. It followed the changes among bulk Ge–Ga–Se glasses, but among like tellurides it did worse than assuming none. Other temperatures are unchecked, and many such glasses soften or crystallise below 600 K. Those checks were on cells that learned potentials had cooled, and none has tested cells that DFT cooled.", "numerical_tests": "In tests on about ten chalcogenide cells, another k-point moved the value at 300 K by up to 4%, and the recommended 500 eV by about 1% at most. Leaving out the Born charges' forces lowered it by 2 to 6%. VASP's force constants, with our own sum, gave 7% more in one cell. Twice the atoms moved GeSe₂'s by −1 ± 3%.", "at_300_k_w_per_m_k": 0.149, "its_standard_error_over_the_cells": 0.003, "by_cell_at_300_k_w_per_m_k": {"1": 0.144, "2": 0.147, "3": 0.158, "4": 0.147}, "thermal_diffusivity_at_300_k_mm2_per_s": 0.117, "by_temperature_w_per_m_k": {"100 K": 0.135, "150 K": 0.143, "200 K": 0.146, "250 K": 0.148, "300 K": 0.149, "400 K": 0.15, "500 K": 0.15, "600 K": 0.15}}, "thermodynamics": {"method": "Our harmonic sums over the same r²SCAN+rVV10 modes of our DFT code, at constant volume.", "known_error": "They weren't checked against measurements. They leave out anharmonicity, expansion, the glass transition and the configurational entropy.", "heat_capacity_j_per_g_k": {"100 K": 0.206, "150 K": 0.237, "200 K": 0.251, "250 K": 0.258, "300 K": 0.262, "400 K": 0.266, "500 K": 0.268, "600 K": 0.269}, "vibrational_entropy_at_300_k_j_per_k_and_mole_of_atoms": 45.2, "zero_point_energy_mev_per_atom": 22.3}, "vibrations": {"method": "Our sums over the same harmonic r²SCAN+rVV10 modes and Allen–Feldman diffusivities of our DFT code, with the cells pooled. A participation ratio is 1 where all atoms share a mode's energy equally.", "known_error": "They weren't checked against measurements. In four cells of various glasses, VASP's wavenumbers agreed within about 5 cm⁻¹ (root mean square). So small a cell describes the lowest band poorly, and overstates a localised mode's participation ratio.", "columns": ["per cent of the modes", "their mean diffusivity in mm²/s", "per cent of the conductivity at 300 K", "their mean participation ratio at Γ", "per cent of the infrared intensity at Γ, by the Born charges of every cell"], "by_wavenumber_per_cm": {"0 to 20": [3.4, 0.41, 12.4, 0.4, 0.6], "20 to 40": [10.7, 0.253, 24.0, 0.5, 2.5], "40 to 60": [12.7, 0.184, 20.7, 0.49, 4.5], "60 to 80": [12.5, 0.138, 15.1, 0.47, 6.0], "80 to 100": [11.0, 0.102, 9.8, 0.39, 9.4], "100 to 120": [8.6, 0.065, 4.9, 0.29, 8.4], "120 to 140": [4.0, 0.035, 1.2, 0.12, 6.8], "140 to 160": [2.0, 0.03, 0.5, 0.07, 5.7], "160 to 180": [5.6, 0.055, 2.6, 0.15, 23.1], "180 to 200": [8.6, 0.057, 4.0, 0.23, 16.9], "200 to 220": [9.5, 0.045, 3.5, 0.21, 10.0], "220 to 240": [5.7, 0.023, 1.1, 0.13, 3.9], "240 to 260": [3.3, 0.003, 0.1, 0.05, 1.3], "260 to 280": [2.4, 0.002, 0.0, 0.03, 0.6]}}, "dielectric_response": {"method": "Perturbation theory in r²SCAN+rVV10 by our DFT code, on one shifted k-point, with the ions' part from the harmonic modes at Γ. One soft mode can dominate that part in a cell, so these are medians over every cell.", "known_error": "These weren't checked against measurements, and defect levels in a quenched cell's gap can inflate them. In 99 chalcogenide cells the electronic constant was a median 6% above that of a method in VASP, and the static one 9%. In cells 1 and 4, the program warned that the k-points may be too few for this response.", "electronic_dielectric_constant": 9.26, "static_dielectric_constant": 20.5, "mean_born_charges_e": {"Sb": 2.96, "Se": -1.27}}, "run_times": ["r²SCAN+rVV10 dynamics in our DFT code, for one of a quench's four stages, 16 runs (100 atoms): 2,454 to 7,213 s each on 16 vCPUs (AMD EPYC, Intel Xeon).", "r²SCAN+rVV10 relaxation in our DFT code, 4 runs (100 atoms): 221 to 397 s each on 8 vCPUs (AMD EPYC, Intel Xeon).", "r²SCAN+rVV10 relaxation, perturbation theory with a field and Allen–Feldman sums in our DFT code, 4 runs (100 atoms): 778 to 3,421 s each on 16 vCPUs (AMD EPYC, Intel Xeon)."]}